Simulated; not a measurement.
{"step": "CH2CHCH2* → CH2CCH2* + H*", "covered_by": "Ni*, 18 in the cell, or 15.6 a nm²", "face": "NiSi₂(111)", "about": "Part of a network of reactions for the thermal atomic layer deposition of NiSi2 on itself. The slab was cut from the crystal at rev-vdW-DF2's lattice (a = 5.437 Å), and is 10.9 Å thick, with its lowest 50% of atoms held and Si outermost. In rev-vdW-DF2 it had the lowest surface energy of 18 endings of 9 low-index faces that aren't polar, each in its smallest cell, at chemical potentials midway between those of the film's equilibria with its two neighbouring solids. In rev-vdW-DF2's tests of this slab with Cl, CO and an adatom, a finer k-mesh than the energies' moved an energy of adsorption by up to 0.02 eV (2.5%), a wider cell (where the site was the same) by 0.009 eV (1.1%), and more held layers by 0.01 eV (1.2%), where the percentages are of those energies' mean size.", "method": "Plane-wave PAW DFT in our DFT code. rev-vdW-DF2 made the structures and vibrations, from starts that learned potentials proposed, and r²SCAN+rVV10, optB88-vdW and RPBE are single points on those structures. optB88-vdW is close kin to rev-vdW-DF2, so their agreement shows little. RPBE has no dispersion, so it binds large fragments too weakly, to the slab and to each other. A star marks what is adsorbed. Energies are electronic, with no zero-point energy unless they say so. PET-MAD ran with D3 dispersion. The slab is Ni36Si72, with its lowest 54 atoms held, in a cell of 1.15 nm² by 30 Å, with a dipole correction. Its k-mesh is 2×2 shifted for structures and 3×3 shifted for energies, which are extrapolated from a Gaussian smearing of 0.2 eV. Each energy had a search for lower electronic states. rev-vdW-DF2's also tested for a magnet, and the other methods have spin only where it found one. But r²SCAN+rVV10, which favours magnets, was tried with spin on this layer in any case. In a bond or a structure the slab's atoms are marked (s) and the layer's (l), and z is from the slab's highest atom under the layer alone. Atoms count as bonded within 1.22 times the sum of their covalent radii plus 0.1 Å, and hollows of different stacking aren't told apart. Wavenumbers are with the slab held still, so by the reduced mass the stretch of a bond to one of its atoms is too low, by up to about half where that atom is much the lighter. The layer is held still too, so the stretch of a heavy atom's bond to one of its light atoms can be several times too low. The layer serves as the surface. Its atoms stay near their places in the lowest arrangement found in which all touch the slab, and none of the slab's moves by over about 1.8 Å. Each energy is taken against that layer alone. Whatever the equation names is added to the whole layer. Whether such a layer would form, or last at a process's temperature, isn't tested here. Each reactant and product is at its lowest found, in a cell of its own with the whole layer.", "the_layer_alone_in_rev-vdW-DF2": {"copies_by_their_bonds": {"Ni to 3 Ni and 4 Si": 9, "Ni to 1 Ni and 3 Si": 9}, "contacts_of_bonding_length_between_copies": {"Ni–Ni": 27}, "it_rebuilds_the_face": "It moves atoms of the slab by up to about 1.4 Å."}, "search": "The learned potential PET-MAD began 18 scans and 40 guesses with the bonds half made, and refined the lowest. DFT tried 1 of its lowest paths, and a lower one may exist. Moves between sites are taken to be faster than the step.", "known_errors": ["Against 15 barriers of small molecules on Ru, Rh, Ir and NiAl, derived from measurements (three are those of functionals that match molecular beams, one of them RPBE), the mean absolute error was 0.41 eV (46% of the mean size) in rev-vdW-DF2, 0.50 (55%) in r²SCAN+rVV10, 0.35 (39%) in optB88-vdW and 0.16 (18%) in RPBE. On average rev-vdW-DF2 put the 7 from the gas 0.56 eV (77%) too low, the 5 splittings on the surface 0.29 eV (31%) too low and the 3 recombinations 0.28 eV (22%) too high. In rev-vdW-DF2, 29 differences between them of over 0.2 eV (0.87 on average) were 58% off, and 86% had the right sign. So rev-vdW-DF2 missed our pass mark (0.2 eV and 25%, with differences under 50% off and 85% right in sign). RPBE met it. Trends between faces are barely tested. No measured case had a halogen, a precursor or a large ligand, or was on Mo or a silicide.", "That check is of clean faces. Among spectators only two values were checked, water's binding among O on Ru and CO's barrier to burning among O on Rh (with 0.44 of a layer, against the measured 0.5), and the mean absolute error was 0.18 eV (20% of the mean size) in rev-vdW-DF2, 0.33 (37%) in r²SCAN+rVV10, 0.18 (21%) in optB88-vdW and 0.27 (30%) in RPBE. These are too few for a pass.", "A lower arrangement may exist. A fragment that is no step's reactant has seldom had such a start.", "Of 161 random states and tops on covered faces, a search twice as long from another seed found one lower by over 0.1 eV for 29 (18%), by 1.12 eV at most, and only a higher one for 25. It found one for 1 of the 2 that had none.", "In 14 random cases with no spin in the narrower cells, VASP's r²SCAN+rVV10 gave the saddles' heights over their two ends within 0.008 eV of this program's on average (1.0% of their mean size), and 0.04 eV at worst."], "outcome": "The top is a saddle that was converged on DFT's forces, with a negative curvature along its mode. DFT relaxations from its two sides gave the structures before and after it. Those could stop at 0.05 eV/Å, so either may be a shelf and no true minimum.", "top_above_the_reactants_eV": {"covered": {"rev-vdW-DF2": 1.04, "r²SCAN+rVV10": 0.99, "optB88-vdW": 1.17, "RPBE": 1.26, "range": "0.27 eV, 24% of their mean size (0.18 eV without RPBE)"}, "clean": {"rev-vdW-DF2": 1.29, "r²SCAN+rVV10": 1.21, "optB88-vdW": 1.4, "RPBE": 1.42}}, "top_above_the_products_eV": {"covered": {"rev-vdW-DF2": 0.15, "r²SCAN+rVV10": 0.13, "optB88-vdW": 0.22, "RPBE": 0.26, "range": "0.13 eV, 68% of their mean size (0.09 eV without RPBE)"}, "clean": {"rev-vdW-DF2": 1.1, "r²SCAN+rVV10": 1.16, "optB88-vdW": 1.17, "RPBE": 1.13}}, "reaction_energy_eV": {"covered": {"rev-vdW-DF2": 0.89, "r²SCAN+rVV10": 0.86, "optB88-vdW": 0.95, "RPBE": 1.0, "range": "0.14 eV, 15% of their mean size (0.09 eV without RPBE)", "signs": "agree"}, "clean": {"rev-vdW-DF2": 0.18, "r²SCAN+rVV10": 0.05, "optB88-vdW": 0.23, "RPBE": 0.29}}, "rise_of_the_top_from_the_clean_face_eV": {"rev-vdW-DF2": -0.09, "r²SCAN+rVV10": -0.14, "optB88-vdW": 0.01, "RPBE": 0.13, "range": "0.27 eV, of values near zero (0.15 eV without RPBE)", "signs": "differ, but only by RPBE's"}, "rates": {"about": "By transition-state theory, at kT/h over the highest in free energy of the top and the two sides, with no tunnelling, diffusion or count of equivalent paths. Where two fragments meet, a constant is per site, and is to be multiplied by both coverages. The adsorbate's atoms vibrate harmonically on a rigid slab, with imaginary modes and those under 50 cm⁻¹ raised to that, which understates the entropy of what is loosely bound. They leave out the layer's own vibrations and the entropy of its arrangements.", "°C": [200, 300, 400], "forward": {"rev-vdW-DF2_zero_point_change_to_the_top_eV": -0.17, "rev-vdW-DF2_prefactor_over_the_top_at_300_°C_per_s": "3.5e+12", "log10_rate_constant_per_s": {"rev-vdW-DF2": [3.2, 4.9, 6.1], "r²SCAN+rVV10": [3.8, 5.4, 6.5], "optB88-vdW": [1.8, 3.7, 5.1], "RPBE": [0.9, 3.0, 4.5], "range": [2.9, 2.4, 2.0], "range_without_RPBE": [2.0, 1.7, 1.4]}}, "backward": {"rev-vdW-DF2_zero_point_change_to_the_top_eV": -0.02, "rev-vdW-DF2_prefactor_over_the_top_at_300_°C_per_s": "7.1e+12", "log10_rate_constant_per_s": {"rev-vdW-DF2": [11.5, 11.7, 11.9], "r²SCAN+rVV10": [11.6, 11.9, 12.0], "optB88-vdW": [10.7, 11.1, 11.4], "RPBE": [10.3, 10.8, 11.1], "range": [1.3, 1.1, 0.9], "range_without_RPBE": [0.9, 0.8, 0.6]}}}, "in_rev-vdW-DF2": {"apart": {"CH2CHCH2*": "C to 1 Ni (×3)", "CH2CCH2*": "C to 1 Ni (×3)", "H*": "H to 1 Ni and 1 Si"}, "along_the_path": {"before": {"eV_against_the_top_on_the_structures_mesh": -1.0, "parting_C4–H5_Å": 1.1, "bonded": "C to 1 Ni (×2)"}, "top": {"eV_against_the_top_on_the_structures_mesh": 0.0, "parting_C4–H5_Å": 1.92, "bonded": "C to 1 Ni (×3); H to 1 Ni"}, "after": {"eV_against_the_top_on_the_structures_mesh": -0.08, "parting_C4–H5_Å": 2.68, "bonded": "C to 1 Ni (×3); H to 1 Ni and 1 Si"}}, "at_the_top": {"bonds_to_the_slab_Å": {"C1–Ni(l)": [2.02], "C4–Ni(l)": [1.94], "H5–Ni(l)": [1.48], "C6–Ni(l)": [2.01]}, "own_bonds_Å": {"C1–H2": 1.1, "C1–H3": 1.1, "C1–C4": 1.44, "C4–C6": 1.45, "C6–H7": 1.1, "C6–H8": 1.1}, "bader_charge_e": -0.47, "bader_charges_e": {"C1": -0.16, "H2": 0.04, "H3": 0.02, "C4": -0.17, "H5": -0.09, "C6": -0.16, "H7": 0.02, "H8": 0.04}, "work_function_eV": {"the_layer_alone": 4.96, "with_it": 4.7}, "wavenumbers_cm-1": "427i 90 248 251 312 342 407 458 538 589 643 817 898 940 976 1126 1219 1397 1413 1891 2935 2939 3034 3035", "structure_Å": "C1 0.00 0.00 2.25; H2 0.19 -1.06 2.44; H3 -0.64 0.47 3.01; C4 1.14 0.78 1.83; H5 2.79 -0.17 2.11; C6 1.24 2.16 2.24; H7 0.51 2.48 3.01; H8 2.26 2.53 2.44; Ni(l) -1.14 -0.08 0.59; Ni(l) 2.49 0.00 0.67; Ni(l) 0.75 3.19 0.59"}}, "run_times": ["a search for a fragment's layers with the learned potential PET-MAD (135 atoms): 3,081 s on 16 vCPUs (AMD EPYC).", "anneals by molecular dynamics, and relaxations with a learned potential, and not DFT (126 atoms): 50 s on one shared H100.", "relaxations with a learned potential, and not DFT (126 atoms): 1 s on one shared H100.", "rev-vdW-DF2 relaxation of a slab in our DFT code, 3 runs (126 atoms): 104 to 209 s each on 16 vCPUs (AMD EPYC).", "rev-vdW-DF2 single point on a slab in our DFT code, with a search for lower electronic states, 4 runs (126 to 134 atoms): 41 to 895 s each on 16 vCPUs (AMD EPYC, Intel Xeon).", "a search for a fragment's poses with the learned potential PET-MAD (134 atoms): 763 s on 16 vCPUs (Intel Xeon).", "a search for a step's saddles with the learned potential PET-MAD (134 atoms): 2,373 s on 16 vCPUs (Intel Xeon).", "rev-vdW-DF2 search for a saddle and its ends in our DFT code, with the learned potential PET-MAD choosing the steps (134 atoms): 3,374 s on 16 vCPUs (Intel Xeon).", "r²SCAN+rVV10 single point on a slab in our DFT code, with a search for lower electronic states, 2 runs (126 to 134 atoms): 352 to 452 s each on 16 vCPUs (Intel Xeon).", "optB88-vdW single point on a slab in our DFT code, with a search for lower electronic states, 2 runs (126 to 134 atoms): 110 to 223 s each on 16 vCPUs (Intel Xeon).", "RPBE single point on a slab in our DFT code, with a search for lower electronic states, 2 runs (126 to 134 atoms): 60 to 93 s each on 16 vCPUs (AMD EPYC, Intel Xeon).", "r²SCAN+rVV10 single point on a slab in our DFT code, with a search for lower electronic states, 2 runs (126 to 134 atoms): 357 to 729 s each on 32 vCPUs (AMD EPYC, Intel Xeon).", "rev-vdW-DF2 force constants of an adsorbate by finite differences in our DFT code, 2 runs (134 atoms): 826 to 1,152 s each on 16 vCPUs (Intel Xeon)."]}